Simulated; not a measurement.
{"formula": "TlLuMnSe3", "space_group": "Cmcm", "property": "Bader charges", "method": {"name": "r²SCAN+rVV10, with Bader's analysis of the density", "program": "our DFT code", "known_error": "In our tests on over 100 crystals, our DFT code's and VASP's mean charges of an element differed by 0.01 e in the median, and by about 0.3 e at most, in perchlorates, where our DFT code's match a calculation with all the electrons."}, "notes": ["A Bader charge is not an oxidation state: in a salt it's usually smaller, and in an alloy it also counts how the atoms share the space.", "Our own script averages the atoms' charges, and gives any maximum of the density on a bond between two like atoms of a non-metal or metalloid to those atoms.", "The values leave out spin–orbit coupling.", "The remaining notes are on the crystal's structure and ground state.", "Without a U, the gap in r²SCAN+rVV10 of a compound with moments on an open d shell can be several times too narrow.", "r²SCAN+rVV10 can choose the wrong magnetic order, or give one to a crystal that really has none."], "values": {"mean_charges_e": {"Tl": 0.62, "Lu": 1.89, "Mn": 1.01, "Se": -1.17}, "mean_basin_volumes_Å3": {"Tl": 29.9, "Lu": 14.4, "Mn": 13.4, "Se": 32.8}}, "structure": {"cell": {"a": 4.049, "b": 14.303, "c": 10.777}, "sites": [["Tl", "4c", 0, 0.2551, 0.25], ["Lu", "4a", 0, 0, 0], ["Mn", "4c", 0, 0.5456, 0.25], ["Se", "4c", 0, 0.939, 0.25], ["Se", "8f", 0, 0.3689, 0.5509]], "relaxed_in": "r²SCAN+rVV10", "starting_structure": "a calculated one from the Open Quantum Materials Database"}, "ground_state": {"method": "r²SCAN+rVV10", "program": "our DFT code", "energy_above_hull_meV_per_atom": 31, "magnetic_order": "antiferromagnetic"}, "run_times": {"this_property": ["Our DFT code, r²SCAN+rVV10 single point with Bader charges (24 atoms, 72 k-points, spin-polarised): 2.2 min on 16 vCPUs (Intel Xeon)."]}}